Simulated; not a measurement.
{"subject": "4H-SiC with Al on 1.56% of the C sites (7.6×10²⁰ cm⁻³)", "series": ["Dopants on 1.56% of the C sites of 4H-SiC (7.6×10²⁰ cm⁻³)", "Al on C in 4H-SiC"], "host": {"name": "4H-SiC", "space_group": "P6_3mc", "conventional_vectors_ang": {"a": [1.539, -2.665, 0.0], "b": [-3.078, 0.0, 0.0], "c": [0.0, 0.0, -10.077]}, "about": "Its lattice was relaxed beforehand in our DFT code, with r²SCAN.", "conduction_edge_at": "M", "valence_edge_at": "Γ"}, "cell": {"about": "One neutral dopant in a periodic cell with the undoped lattice, so the dopants form an ordered array, all of them substitutional, with no pairs, clusters or compensating defects. It doesn't show whether so much can be dissolved, or how much of it would be active in a real sample. In particular, one neutral dopant can't form a negative DX centre by taking another's electron.", "formula": "Si64C63Al", "nearest_dopants_apart_ang": 10.1, "vectors_ang": [[0.0, 0.0, 10.077], [12.311, 0.0, 0.0], [-6.156, 10.662, 0.0]]}, "structure": {"method": "r²SCAN in VASP 6.6.1 (our patched build), on a k-mesh of 3×3×3, through Γ, with our own optimiser. PBEsol first relaxed 12 starts with no symmetry in a cell of 72 atoms: the dopant on each of the 2 distinct sites, and on the best one or two, with its neighbours moved out or in, with a bond broken in either of two ways, and shaken. r²SCAN then relaxed the lowest few there, each with the symmetry that it nearly had, and the best once more with no symmetry and a bond stretched. The lowest, and up to three others that might be lower at this concentration, were then relaxed in this cell. A form with less symmetry is taken only if it's lower by about 0.03 eV. In r²SCAN, a dopant whose valence differs from the replaced atom's began with a moment, and unless one is given lost it, or was lower without it. A hybrid's own relaxation, which wasn't run, might trap a carrier that this leaves free.", "site": "C 2b, beside 4 Si (hexagonal)", "point_group": "3m", "keeps_the_site's_symmetry": true, "dopant's_move_ang": 0.02, "bonds_ang": ["Si 2.195", "Si 2.207", "Si 2.207", "Si 2.207"], "moment_bohr_magnetons": 1.0, "the_replaced_atom's_bonds_ang": ["Si 1.883", "Si 1.883", "Si 1.883", "Si 1.895"], "atoms_near_the_dopant_ang": ["Al 0.000 0.000 0.000", "Si 0.000 0.000 -2.195", "Si 1.789 1.033 0.779", "Si -1.789 1.033 0.779", "Si 0.000 -2.065 0.779", "C -1.574 2.727 0.018", "C 1.575 -2.727 0.018", "C 3.149 -0.001 0.018", "C 1.574 2.727 0.018", "C -3.149 -0.001 0.018", "C -1.575 -2.727 0.018", "C 1.591 0.919 -2.592", "C -1.591 0.919 -2.592", "C 0.000 -1.838 -2.592", "C 1.585 0.915 2.626", "C -1.585 0.915 2.626", "C 0.000 -1.830 2.626", "Si -1.548 2.663 -1.882", "Si 1.532 -2.672 -1.882", "Si 3.080 0.009 -1.882", "Si 1.548 2.663 -1.882", "Si -3.080 0.009 -1.882", "Si -1.532 -2.672 -1.882", "Si 0.000 3.559 0.646", "Si 3.082 -1.779 0.646", "Si -3.082 -1.779 0.646", "Si 1.549 -0.894 3.174", "Si 0.000 1.789 3.174", "Si -1.549 -0.894 3.174"], "other_forms": [{"energy_over_it_eV": 0.0, "site": "C 2a, beside 4 Si (quasi-cubic)", "point_group": "3m", "keeps_the_site's_symmetry": true, "dopant's_move_ang": 0.05, "bonds_ang": ["Si 2.173", "Si 2.209", "Si 2.209", "Si 2.209"], "moment_bohr_magnetons": 1.0}], "notes": ["Another site or form lies close, and the other methods might prefer it."]}, "lattice_strain": {"method": "r²SCAN in VASP 6.6.1 (our patched build): the doped cell's stress, less the undoped cell's and corrected for the plane waves' cutoff and the forces left on its atoms, over the host's stiffness. This is the strain that would free the cell, to first order, averaged over the dopant's orientations. It includes the free carriers' own effect. The bands below are at the undoped lattice, and the gap's further change is the undoped host's under this strain, in r²SCAN.", "known_error": "Against measured lattices, for 17 dopants in Si, Ge, diamond, GaAs, GaSb and two oxides, the median error in the strain over the dopants' density was 0.25 Å³, or 9%, with every sign right, which passed our check. In those oxides, Nb's in SrTiO₃ was 1% too large, and Sn's in In₂O₃ 37% too small. It has no layered host.", "mean_linear_strain_percent": 0.474, "by_axis_percent": {"across c": 0.418, "along c": 0.587}, "linear_strain_over_the_dopants'_density_ang3": 6.27, "gap's_further_change_eV": -0.017}, "bands": {"method": "Each method is a self-consistent run in VASP 6.6.1 (our patched build) on the structure above, with a Gaussian smearing of 0.08 eV and no spin–orbit coupling. Our own script unfolds its orbitals by projecting them on the host's Bloch states. A doped cell's band edge is where most of the weight of the host's edge state has gone, so the dopant's own states may lie in the gap beyond it. Where the dopant splits degenerate states, an edge or valley is the mean of those that fold onto one k-point of the cell. Changes are from the same cell with no dopant, and an edge's own shift is against the mean potential at the cores of the host's atoms beyond the dopant's neighbours. A share on an atom is that of the weight within all the atoms' spheres. Carriers count as free where over half of their orbital (or 35%, if that gives a whole number of them) lies on the host's few states nearest the edge, or nearly all on its nearest dozen, and the edge itself holds some. Two filled orbitals that share one such state evenly count as one. The plane waves reach 430 eV, with the PAW files Al_GW, C_GW and Si_GW. Levels are from the doped cell's valence edge, and their ranges are over the k-points that were run. The dopant's own are the states with over a quarter of their weight on it, within the energies that were looked at.", "known_error": "Which of a dopant's carriers are bound, and its own levels, weren't checked against measurements, and one dopant in a cell can't be a mixture of charge states. Mo on 6.25% of In₂O₃'s In sites has no free electrons here in HSE06, though measured Mo-doped films have 2 to 5×10²⁰ cm⁻³. In our tests on F in ZnO and Al in Si, a cutoff of 620 eV with finer grids moved the meta-GGAs' change of gap, Fermi level and mass by at most 1%. For Al in 54 atoms of Si, a finer k-mesh moved HSE06's by 3%, 1% and under 1%. The array's shape matters. For 147 dopants in two shapes of cell, scaled to one concentration, r²SCAN's change of gap differed by a median of 0.012 eV (28% of it), and for one in ten by over 0.04 eV, or more than its own size.", "HSE06, a screened hybrid": {"k_mesh": "2×2×2, shifted off Γ", "spin": "It was started with a moment, and the array's moments are all parallel. An edge's level is the two spins' mean.", "outcome": "It gives no free carriers to the host's bands. The Fermi level lies in a partly filled band of the dopant's own making.", "moment_bohr_magnetons": {"cell": 1.0, "in_the_dopant's_sphere": 0.14, "in_its_neighbours'": 0.21}, "undoped_gap_eV": 3.136, "gap_change_eV": 0.114, "conduction_edge": {"shift_eV": -0.008, "weight_kept_percent": 97, "on_the_dopant_percent": 1.5, "split_in_the_minority_spin_between": [{"shift_eV": -0.084, "weight_percent": 29}, {"shift_eV": 0.028, "weight_percent": 66}], "minority_spin_over_majority_eV": 0.009}, "valence_edge": {"shift_eV": -0.122, "weight_kept_percent": 81, "on_the_dopant_percent": 0.6, "split_in_the_majority_spin_between": [{"shift_eV": -0.132, "weight_percent": 81}, {"shift_eV": 1.099, "weight_percent": 14}], "minority_spin_over_majority_eV": 0.019}, "valence_band_at_the_level_that_one_hole_for_each_dopant_would_reach": {"slope_over_the_undoped_band's": 0.92, "at_each_pair_of_k_points": [0.93, 0.91], "with_only_the_seven_nearest_put_down_to_the_array": 0.91, "with_the_array's_own_slowing": 0.79, "weight_kept_percent": 81, "on_the_dopant_percent": 0.3, "on_the_replaced_atom_when_undoped_percent": 1.2}, "impurity_bands_in_the_gap": [{"spin": "majority", "range_at_its_few_k_points_eV": [0.73, 1.22], "on_the_dopant_percent": 20, "on_its_neighbours_percent": 30, "can_hold_electrons": 3}, {"spin": "minority", "range_at_its_few_k_points_eV": [1.04, 1.09], "on_the_dopant_percent": 20, "on_its_neighbours_percent": 31, "can_hold_electrons": 1}, {"spin": "minority", "range_at_its_few_k_points_eV": [1.45, 1.95], "on_the_dopant_percent": 21, "on_its_neighbours_percent": 33, "can_hold_electrons": 1}, {"spin": "minority", "range_at_its_few_k_points_eV": [1.83, 1.95], "on_the_dopant_percent": 20, "on_its_neighbours_percent": 31, "can_hold_electrons": 1}], "energies_looked_at_eV": [-1.2, 6.7], "notes": ["Its k-mesh is too coarse to give a wide band's mean level or filling, and may part one such band into several entries."]}, "r²SCAN, a meta-GGA": {"k_mesh": "4×4×4, shifted off Γ", "spin": "It was started with a moment, and the array's moments are all parallel. An edge's level is the two spins' mean.", "outcome": "It gives no free carriers to the host's bands. The Fermi level lies in a partly filled band of the dopant's own making.", "moment_bohr_magnetons": {"cell": 1.0, "in_the_dopant's_sphere": 0.14, "in_its_neighbours'": 0.19}, "undoped_gap_eV": 2.605, "gap_change_eV": 0.113, "conduction_edge": {"shift_eV": -0.006, "weight_kept_percent": 96, "on_the_dopant_percent": 1.5, "split_in_the_minority_spin_between": [{"shift_eV": -0.081, "weight_percent": 29}, {"shift_eV": 0.032, "weight_percent": 66}], "minority_spin_over_majority_eV": 0.011}, "valence_edge": {"shift_eV": -0.119, "weight_kept_percent": 82, "on_the_dopant_percent": 0.6, "split_in_the_majority_spin_between": [{"shift_eV": -0.126, "weight_percent": 82}, {"shift_eV": 1.074, "weight_percent": 14}], "minority_spin_over_majority_eV": 0.015}, "valence_band_at_the_level_that_one_hole_for_each_dopant_would_reach": {"slope_over_the_undoped_band's": 0.92, "at_each_pair_of_k_points": [0.93, 0.91], "with_only_the_seven_nearest_put_down_to_the_array": 0.91, "with_the_array's_own_slowing": 0.78, "weight_kept_percent": 80, "on_the_dopant_percent": 0.3, "on_the_replaced_atom_when_undoped_percent": 1.2}, "impurity_bands_in_the_gap": [{"spin": "majority", "mean_eV": 0.96, "range_eV": [0.71, 1.19], "filled_percent": 100, "on_the_dopant_percent": 20, "on_its_neighbours_percent": 29, "can_hold_electrons": 3}, {"spin": "minority", "mean_eV": 1.0, "range_eV": [0.96, 1.01], "filled_percent": 100, "on_the_dopant_percent": 20, "on_its_neighbours_percent": 31, "can_hold_electrons": 1}, {"spin": "minority", "mean_eV": 1.41, "range_eV": [1.15, 1.62], "filled_percent": 50, "on_the_dopant_percent": 20, "on_its_neighbours_percent": 31, "can_hold_electrons": 2}], "energies_looked_at_eV": [-1.1, 6.2]}, "TASK, a meta-GGA made for band gaps": {"k_mesh": "4×4×4, shifted off Γ", "spin": "It was started with a moment, and the array's moments are all parallel. An edge's level is the two spins' mean.", "outcome": "It gives no free carriers to the host's bands. The Fermi level lies in a partly filled band of the dopant's own making.", "moment_bohr_magnetons": {"cell": 1.0, "in_the_dopant's_sphere": 0.15, "in_its_neighbours'": 0.2}, "undoped_gap_eV": 2.955, "gap_change_eV": 0.108, "conduction_edge": {"shift_eV": -0.014, "weight_kept_percent": 96, "on_the_dopant_percent": 1.6, "split_in_the_minority_spin_between": [{"shift_eV": -0.103, "weight_percent": 30}, {"shift_eV": 0.033, "weight_percent": 66}], "minority_spin_over_majority_eV": 0.014}, "valence_edge": {"shift_eV": -0.122, "weight_kept_percent": 82, "on_the_dopant_percent": 0.5, "split_in_the_majority_spin_between": [{"shift_eV": -0.13, "weight_percent": 82}, {"shift_eV": 1.174, "weight_percent": 14}], "minority_spin_over_majority_eV": 0.017}, "valence_band_at_the_level_that_one_hole_for_each_dopant_would_reach": {"slope_over_the_undoped_band's": 0.92, "at_each_pair_of_k_points": [0.93, 0.91], "with_only_the_seven_nearest_put_down_to_the_array": 0.91, "with_the_array's_own_slowing": 0.78, "weight_kept_percent": 80, "on_the_dopant_percent": 0.3, "on_the_replaced_atom_when_undoped_percent": 1.2}, "impurity_bands_in_the_gap": [{"spin": "majority", "mean_eV": 1.05, "range_eV": [0.8, 1.3], "filled_percent": 100, "on_the_dopant_percent": 20, "on_its_neighbours_percent": 29, "can_hold_electrons": 3}, {"spin": "minority", "mean_eV": 1.1, "range_eV": [1.06, 1.11], "filled_percent": 100, "on_the_dopant_percent": 20, "on_its_neighbours_percent": 31, "can_hold_electrons": 1}, {"spin": "minority", "mean_eV": 1.54, "range_eV": [1.27, 1.75], "filled_percent": 50, "on_the_dopant_percent": 20, "on_its_neighbours_percent": 31, "can_hold_electrons": 2}], "energies_looked_at_eV": [-1.2, 6.6]}, "LAK, a meta-GGA made for gaps and bonding": {"k_mesh": "4×4×4, shifted off Γ", "spin": "It was started with a moment, and the array's moments are all parallel. An edge's level is the two spins' mean.", "outcome": "It gives no free carriers to the host's bands. The Fermi level lies in a partly filled band of the dopant's own making.", "moment_bohr_magnetons": {"cell": 1.0, "in_the_dopant's_sphere": 0.15, "in_its_neighbours'": 0.2}, "undoped_gap_eV": 3.008, "gap_change_eV": 0.095, "conduction_edge": {"shift_eV": -0.024, "weight_kept_percent": 97, "on_the_dopant_percent": 1.5, "split_in_the_minority_spin_between": [{"shift_eV": -0.134, "weight_percent": 29}, {"shift_eV": 0.028, "weight_percent": 66}], "minority_spin_over_majority_eV": 0.011}, "valence_edge": {"shift_eV": -0.119, "weight_kept_percent": 82, "on_the_dopant_percent": 0.6, "split_in_the_majority_spin_between": [{"shift_eV": -0.127, "weight_percent": 82}, {"shift_eV": 1.11, "weight_percent": 14}], "minority_spin_over_majority_eV": 0.016}, "valence_band_at_the_level_that_one_hole_for_each_dopant_would_reach": {"slope_over_the_undoped_band's": 0.92, "at_each_pair_of_k_points": [0.93, 0.91], "with_only_the_seven_nearest_put_down_to_the_array": 0.9, "with_the_array's_own_slowing": 0.78, "weight_kept_percent": 81, "on_the_dopant_percent": 0.3, "on_the_replaced_atom_when_undoped_percent": 1.2}, "impurity_bands_in_the_gap": [{"spin": "majority", "mean_eV": 1.01, "range_eV": [0.76, 1.23], "filled_percent": 100, "on_the_dopant_percent": 20, "on_its_neighbours_percent": 30, "can_hold_electrons": 3}, {"spin": "minority", "mean_eV": 1.07, "range_eV": [1.03, 1.08], "filled_percent": 100, "on_the_dopant_percent": 20, "on_its_neighbours_percent": 31, "can_hold_electrons": 1}, {"spin": "minority", "mean_eV": 1.49, "range_eV": [1.23, 1.68], "filled_percent": 50, "on_the_dopant_percent": 21, "on_its_neighbours_percent": 32, "can_hold_electrons": 2}], "energies_looked_at_eV": [-1.1, 6.6]}, "agreement": "The methods agree on the number of free carriers. At the undoped lattice the gap widens in HSE06, r²SCAN, TASK and LAK."}, "run_times": ["PBEsol relaxation of a doped cell in VASP, 12 runs (72 atoms): 144 to 436 s each on 8 vCPUs (AMD EPYC, Intel Xeon).", "r²SCAN relaxation of a doped cell in VASP, 5 runs (72 to 128 atoms): 792 to 3,075 s each on 32 vCPUs (AMD EPYC).", "r²SCAN stress of the doped cell in VASP (128 atoms): 2,511 s on 32 vCPUs (AMD EPYC).", "r²SCAN stress of the undoped cell in VASP (128 atoms): 677 s on 32 vCPUs (AMD EPYC).", "r²SCAN bands of the doped cell in VASP (128 atoms): 1,968 s on 32 vCPUs (AMD EPYC).", "r²SCAN bands of the undoped cell in VASP (128 atoms): 928 s on 32 vCPUs (AMD EPYC).", "TASK bands of the doped cell in VASP (128 atoms): 1,612 s on 32 vCPUs (AMD EPYC).", "TASK bands of the undoped cell in VASP (128 atoms): 501 s on 32 vCPUs (Intel Xeon).", "LAK bands of the doped cell in VASP (128 atoms): 1,443 s on 32 vCPUs (Intel Xeon).", "LAK bands of the undoped cell in VASP (128 atoms): 839 s on 32 vCPUs (AMD EPYC).", "HSE06 bands of the doped cell in VASP (128 atoms): 13,101 s on 32 vCPUs (AMD EPYC).", "HSE06 bands of the undoped cell in VASP (128 atoms): 6,507 s on 32 vCPUs (AMD EPYC)."]}